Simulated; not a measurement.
{"formula": "V2NiGa", "space_group": "Immm", "property": "magnetic moments under pressure", "method": {"name": "r²SCAN, from cells of slightly less and more volume with the shape and atoms relaxed, at 0 K", "program": "dft", "known_error": "In our tests of r²SCAN on three strongly magnetic metals, the net moment's fall with pressure was within 12% of the measured one in two of them, but three times too small in YFe₂, and in 29 crystals whose d ln m/d ln V was 1 or more, another meta-GGA found no magnetic order in half, and typically differed by a factor of two in the rest."}, "notes": ["r²SCAN can give V, Cr or Mn moments that are too large, or that the real metal lacks, and may then make it far too soft. In one test, on ten metals in which a third or more of the atoms were of those elements and had at least 1 μB, three bulk moduli were 24 to 43% below the measured ones, and the rest within 18%.", "The remaining notes are on the crystal's structure and ground state.", "r²SCAN can give a metal moments that are too large, or that the real one lacks, and can choose the wrong order."], "values": {"log_moment_slope_with_log_volume": 3.29, "hydrostatic_bulk_modulus_GPa": 153}, "structure": {"cell": {"a": 3.273, "b": 3.802, "c": 8.237}, "sites": [["V", "4i", 0, 0, 0.2457], ["Ni", "2b", 0, 0.5, 0.5], ["Ga", "2d", 0.5, 0, 0.5]], "relaxed_in": "r²SCAN", "starting_structure": "a calculated one from the Alexandria database"}, "ground_state": {"method": "r²SCAN", "program": "dft", "energy_above_hull_meV_per_atom": 1, "magnetic_order": "antiferromagnetic"}, "notes_on_the_results": {"notes": ["With 2% less and more volume (steps of 0.02 in ln V), and the shape and atoms relaxed, in the same magnetic order, the pressure changes by +3.20 and −2.92 GPa, which is a bulk modulus of 153 GPa. Each 1% of volume changes a by 0.34%, b by 0.40% and c by 0.26%.", "The integral of the spin density's size, which is 0.71 μB per atom, changes by −6.76% when squeezed and by +6.42% when stretched, so d ln m/d ln V is 3.29."]}, "run_times": {"this_property": ["r²SCAN relaxation in a fixed cell, 8 runs (8 atoms, 880 k-points, spin-polarised): from 15 s (2 steps) to 21 s (3 steps) on 16 vCPUs (AMD EPYC), summing to 2.4 min."]}}